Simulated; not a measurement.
{"formula": "Na2MnTiS4", "space_group": "P2/m", "property": "lattice thermal conductivity", "of": {"temperature_K": 300}, "method": {"name": "the phonons' Boltzmann equation with three-phonon, four-phonon and isotope scattering but none by electrons or spins, and wave-like tunnelling between branches, on forces from r²SCAN", "program": "The DFT code, phono3py 4.13 and FourPhonon 1.3, with our own scripts for the force constants", "known_error": "In our test on six metals, against the lattice's part in published calculations that have the electrons' scattering, three came within 15% and three were about 2 to 4 times too high, and four carbides and nitrides that we checked for their high values were 4 to 9 times too high."}, "notes": ["The crystal is taken as perfectly ordered, and any mixing of its elements on one kind of site, as in a solid solution, would usually lower the conductivity, and greatly if their masses differ widely.", "The conductivity is a mean over directions, for the perfect lattice as it is at 0 K, whether or not that survives to this temperature.", "The force constants were fitted to the forces in 178 randomly displaced supercells, without the long-range forces of Born charges, which need a gap.", "The forces are those of the ferromagnetic state that was calculated, at 0 K. Heat that the spins carry is left out, and so is their scattering of phonons. That scattering would lower the lattice's part, above all where the spins are disordered.", "In r²SCAN the crystal has no gap, or one of under 0.1 eV. Heat that electrons carry, which is most of a good metal's, is left out, and so is their scattering of phonons. In our test, InAs, InSb and black phosphorus, whose calculated gaps are under 0.1 eV, came within 13% of their measured conductivities. Cu, TiC and θ-TaN came within 15% of the lattice's part in published calculations that have that scattering, but W was 4 times as high. Al was about 2 to 3.5 times as high as published even without it. TiN, HfN, TaC and NbC, which were checked for their high values, were 4 to 9 times as high as published lattice parts.", "The strongest bonds set the cubic forces' share, which says little of a loosely held atom.", "The carriers' medians are weighted by the heat that each mode carries, and that of the free path needn't be the product of the other two. These medians follow whichever modes still carry the heat, so more scattering can raise them.", "Branches are counted from the lowest at each wavevector.", "The phonons' mesh has 1,377 wavevectors, and a listed mode's share of the heat is that of all its equivalent wavevectors together. The modes nearest Γ also stand for the longer waves that the mesh misses, so their shares, and those of the lowest frequencies, depend on the mesh.", "Tunnelling between branches is in the conductivity, and is left out of the shares of the heat and of the medians.", "An element's sites are numbered in the order in which the structure lists them.", "The heat capacity and the diffusivity too are the vibrations' alone.", "The supercells' electrons are smeared by 0.2 eV, which weakens any anomaly that comes from the Fermi surface.", "Wavevectors q are in the reciprocal axes of the conventional cell.", "The remaining notes are on the crystal's structure and ground state.", "Without a U, r²SCAN can turn an insulating sulfide or selenide with moments into a metal, as r²SCAN did GaV₄S₈ in our tests, though most such metals had no gap in HSE06 either.", "r²SCAN can give a metal moments that are too large, or that the real one lacks, and can choose the wrong order."], "caution": "Some of these results are doubtful; see the notes after them.", "structure": {"cell": {"a": 6.424, "b": 3.599, "c": 6.85, "beta": 108.45}, "sites": [["Na", "1a", 0, 0, 0], ["Na", "1e", 0.5, 0.5, 0], ["Mn", "1f", 0, 0.5, 0.5], ["Ti", "1g", 0.5, 0, 0.5], ["S", "2m", 0.243, 0, 0.7043], ["S", "2n", 0.2763, 0.5, 0.2863]], "relaxed_in": "r²SCAN", "starting_structure": "a calculated one, made by putting other elements into a structure from the Materials Project or the Crystallography Open Database and relaxing it with the learned potential PET-OMat"}, "values": {"conductivity_W_per_m_K": 1.8, "conductivity_by_axis_W_per_m_K": {"a": 1.6, "b": 2.5, "c": 1.4}, "isotopically_pure_conductivity_W_per_m_K": 1.8, "conductivity_in_100_nm_grains_W_per_m_K": 1.6, "conductivity_by_axis_within_one_100_nm_grain_W_per_m_K": {"a": 1.3, "b": 2.2, "c": 1.2}, "frequency_below_which_heat_is_carried_in_100_nm_grains_cm-1": {"50%": 79, "90%": 196}, "percent_of_heat_by_the_lowest_three_branches_in_100_nm_grains": 62, "lattice_thermal_diffusivity_mm2_per_s": 0.9, "isochoric_heat_capacity_MJ_per_m3_K": 2.04, "heat_carriers": {"median_free_path_nm": 5.8, "median_speed_km_per_s": 2.8, "median_lifetime_ps": 2.3, "percent_of_heat_capacity_that_carries_half_the_heat": 1.5}, "frequency_below_which_heat_is_carried_cm-1": {"50%": 67, "90%": 185}, "percent_of_heat_by_frequency_cm-1": {"0 to 25": 11, "25 to 50": 26, "50 to 75": 18, "75 to 100": 13, "100 to 125": 8, "125 to 150": 7, "150 to 175": 7, "175 to 200": 4, "200 to 225": 3, "225 to 250": 2, "over 250": 3}, "percent_of_heat_by_branch": {"1": 22, "2": 23, "3": 22, "4": 4, "5": 3, "6": 2, "7 to 24": 23}, "modes_that_carry_the_most_heat": [{"branch": 3, "at": "q = (0, 0, 1/9)", "equivalent_wavevectors": 2, "frequency_cm-1": 31, "speed_km_per_s": 5.4, "lifetime_ps": 27, "percent_of_heat": 3.8}, {"branch": 3, "at": "q = (1/9, 0, 0)", "equivalent_wavevectors": 2, "frequency_cm-1": 35, "speed_km_per_s": 5.7, "lifetime_ps": 18, "percent_of_heat": 3.0}, {"branch": 1, "at": "q = (0, 1/17, 0)", "equivalent_wavevectors": 2, "frequency_cm-1": 16, "speed_km_per_s": 2.9, "lifetime_ps": 57, "percent_of_heat": 2.4}, {"branch": 1, "at": "q = (1/9, 0, −1/9)", "equivalent_wavevectors": 2, "frequency_cm-1": 20, "speed_km_per_s": 2.9, "lifetime_ps": 44, "percent_of_heat": 1.9}, {"branch": 2, "at": "q = (1/9, 0, −1/9)", "equivalent_wavevectors": 2, "frequency_cm-1": 23, "speed_km_per_s": 3.3, "lifetime_ps": 34, "percent_of_heat": 1.9}, {"branch": 3, "at": "q = (1/9, 1/17, −1/9)", "equivalent_wavevectors": 4, "frequency_cm-1": 48, "speed_km_per_s": 5.3, "lifetime_ps": 5.8, "percent_of_heat": 1.4}, {"branch": 1, "at": "q = (0, 1/17, 1/9)", "equivalent_wavevectors": 4, "frequency_cm-1": 24, "speed_km_per_s": 3.1, "lifetime_ps": 16, "percent_of_heat": 1.3}, {"branch": 3, "at": "q = (1/9, 1/17, 0)", "equivalent_wavevectors": 4, "frequency_cm-1": 48, "speed_km_per_s": 5.8, "lifetime_ps": 4.2, "percent_of_heat": 1.2}], "heat_capacity_weighted_anharmonic_linewidth_percent_of_frequency": 5.7, "cubic_forces_at_classical_thermal_displacements_percent_of_harmonic": 21, "four_phonon_percent_of_heat_carrying_phonons_scattering": 14, "tunnelling_percent_of_conductivity": 21}, "ground_state": {"method": "r²SCAN", "program": "dft", "energy_above_hull_meV_per_atom": 8, "magnetic_order": "ferromagnetic", "kind_of_order_is_decided_in_this_method": false}, "notes_on_the_results": {"notes": ["The conductivity would be 14% higher without four-phonon scattering, and 1% lower in the relaxation-time approximation.", "Our own correction for the longest sound waves, which phono3py's mesh samples poorly, gives 9% of the conductivity.", "The grains' walls are taken to scatter every phonon. The conductivity in grains includes 0.38 W/(m K) of tunnelling, which was calculated again with the walls' scattering added to the modes' widths. The values by axis within one grain include tunnelling.", "Tunnelling isn't calculated again for the mean values without four-phonon scattering and with one isotope of each element, but is held at 0.38 W/(m K).", "By the fitted force constants, the lowest optical mode at Γ is 98 cm⁻¹, moving the atoms mostly along b, with 47% of its kinetic energy on Ti, 24% on Mn, 17% on S (10% on S1) and 13% on Na; and the lowest mode of the waves that double the cell, at q = (0, 0, 1/2), is 61 cm⁻¹, moving the atoms mostly along a, with 43% of its kinetic energy on S (23% on S1 and 20% on S2), 33% on Mn and 25% on Ti. A mode can be low because its atoms are heavy, so these shares needn't show which atom is held most loosely.", "At 300 K its phonons are strongly damped. Heat then also shifts their frequencies, which is left out, and can change the value by a third or more.", "A separate calculation of its harmonic spectrum, by frozen waves, found no imaginary mode at its own wavevectors.", "The remaining notes are on the crystal's structure and ground state.", "The magnetic order is undecided, since the lowest states are too close to rank with confidence."]}, "run_times": {"this_property": ["Drawing of randomly displaced supercells: 2 s on 4 vCPUs (AMD EPYC).", "r²SCAN single point, 182 runs (spin-polarised): from 12 s (24 atoms, 48 k-points) to 2.4 min (40 atoms, 42 k-points) on 16 vCPUs, summing to 2.1 h.", "phono3py and FourPhonon, phonon Boltzmann transport with three-phonon scattering and randomly sampled four-phonon processes, after a fit of force constants to given forces (8 atoms, 1,377 three-phonon q-points): 6.8 min on 16 vCPUs (Intel Xeon).", "Together these used 36 vCPU-hours."]}}